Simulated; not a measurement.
{"material": "ScRu on Ga₂AsP(110)", "family": "metallic compounds on III–V and II–VI semiconductors", "design": {"semiconductor": "Ga2AsP", "face": "(110)", "contact": "ScRu"}, "name": "ScRu on Ga₂AsP(110)", "semiconductor": "Ga2AsP", "semiconductor_face": "(110)", "contact": "ScRu", "contact_structure": "relaxed from COD 1523180", "contact_space_group": "Pm-3m", "spin": "none, so any magnetic order is left out", "terminating_element": null, "segregated_element": null, "method": "Periodic cells of alternating semiconductor and contact, each with two interfaces and its own orientation of the contact, which takes the strain. The learned potential PET-MAD chose each cell's endings and arrangement. Our DFT code then relaxed all but the semiconductor's middle in r²SCAN (PAW, 480 eV). A barrier joins r²SCAN's Fermi level to the bulk's HSE06 band edges through the electrostatic potential in that middle, with spin–orbit coupling in the valence edge. It and the interface energy are means of the cell's two interfaces. The interface energy is against the bulk semiconductor and the strained contact, whose strain energy is the learned potential's, at the chemical potentials given, which are in the middle of any range that is left free, and against the pure element for any added atoms. That with no reservoir has each cell at the potentials that favour it least, of those that the two crystals allow with the difference between the two mixed elements held as given. A relaxation has settled once its forces are under 0.12 eV/Å and the next step promises under 0.03 eV, or once they are under 0.35 eV/Å and two steps have gained under 0.03 eV.", "check_against_measurements": {"summary": "This method failed its comparison with measurements on such contacts. Against 47 published barriers of cleanly laid contacts on III–V crystals, nearly all pure metals and two on an antimony-covered face, it was 0.30 eV off (root mean square), and 0.19 eV too low on average. The difference between two contacts on one crystal was 0.22 eV off, which is worse than the 0.17 eV of predicting none, though the difference between two semiconductors under one metal did beat that. These compounds, the ordered alloys and interface energies are unchecked. So these values are this method's, and aren't known to be a real contact's.", "properties": {}}, "notes": ["arsenic's chemical potential is against its layers as r²SCAN relaxed them, which lie much further apart than in grey arsenic", "every interface is clean and at 0 K; the search lets the outer 3 to 4 Å of each crystal mix, which for a reactive metal can take up most or all of the contact, as that may be only 11 Å thick", "the search is short and can miss the lowest arrangement, and the barriers have no image lowering or band bending", "the k-mesh is shifted to leave out the zone's centre, so states at a band's very edge aren't sampled; a negative barrier means that the Fermi level lies in the band, and its size is rough", "VASP supplied the band edges' small steps from the k-mesh to the true extrema, and the spin–orbit shift", "the two mixed elements' chemical potentials differ as the energies of formation of GaAs and GaP do, or as nearly as the contact allows", "Ga₂AsP is an ordered crystal, which stands for the alloy with equal parts"], "caution": "Some of these results are doubtful; see the notes after them.", "electron_barrier_eV": 0.93, "hole_barrier_eV": 0.88, "hse06_band_gap_eV": 1.81, "interface_energy_J_per_m2": -0.52, "interface_energy_with_no_reservoir_J_per_m2": 0.03, "values_are": "means over the cells", "cells_without_a_result": 0, "barrier_standard_error_eV": 0.1, "barrier_standard_error_is": "from the 0.14 eV by which such a contact's cells usually scatter", "chemical_potentials_against_the_elements_eV": {"Ga": -0.44, "As": -0.44, "P": -0.59, "Sc": -0.58, "Ru": -0.58}, "cells": [{"contact_face": "(110)", "contact_strains_percent": [0.5, 0.5], "area_angstrom2": 43.7, "formula": "As14Ga26P12Ru13Sc20", "electron_barrier_eV": 0.93, "hole_barrier_eV": 0.88, "interface_energy_J_per_m2": -0.7, "depth_of_the_deepest_atom_whose_bonding_differs_from_the_bulks_angstrom": 3.9, "k_mesh": [6, 4, 1], "largest_force_eV_per_angstrom": 0.082, "relaxation_settled": true, "thickest_mixed_layer_angstrom": 2.9, "contact_atoms": 33, "contact_atoms_over_3.6_angstrom_from_the_semiconductors": 12, "structure_from_the_learned_potential": {"lattice_angstrom": [[0.0, 5.561, 0.0], [-7.861, 0.0, 0.0], [0.813, -2.153, 37.926]], "species": ["Sc", "Sc", "Sc", "Ru", "Ru", "Ru", "Ga", "As", "Sc", "As", "Sc", "Sc", "P", "Sc", "Ga", "Ga", "P", "Ga", "Ga", "Ga", "As", "As", "Ga", "P", "Ga", "P", "As", "Ga", "As", "Ga", "Ga", "P", "Ga", "P", "As", "Ga", "As", "Ga", "Ga", "P", "Ga", "P", "As", "Ga", "As", "Ga", "Ga", "P", "Ga", "P", "As", "As", "Ga", "Ga", "Ga", "P", "Ga", "P", "Sc", "Ga", "As", "Sc", "Sc", "Ru", "Sc", "Ga", "As", "Ru", "Ru", "Ru", "Sc", "Sc", "Sc", "Ru", "Ru", "Ru", "Sc", "Sc", "Sc", "Ru", "Ru", "Ru", "Sc", "Sc", "Sc"], "cartesian_positions_angstrom": [[-4.44, 4.942, -15.42], [-7.043, 3.103, -15.418], [-1.834, 1.254, -15.301], [-4.443, 2.182, -14.982], [-7.039, 0.31, -15.02], [-1.838, 4.02, -15.003], [-5.688, 3.981, -13.241], [-0.388, 2.346, -13.132], [-5.703, 1.23, -12.843], [-3.239, 5.665, -13.116], [-0.596, 5.103, -12.93], [-2.986, 2.841, -12.497], [-5.181, 3.249, -11.058], [-7.826, 2.897, -10.402], [-0.274, 5.603, -10.155], [-5.857, 1.2, -9.779], [-2.149, 1.508, -9.956], [-3.964, 5.318, -9.976], [-5.877, 2.72, -7.828], [-1.996, 2.675, -7.875], [-0.012, 4.227, -7.965], [-3.903, 4.146, -7.831], [-3.922, 0.052, -5.898], [-5.902, 1.392, -5.876], [0.001, 0.052, -5.897], [-1.951, 1.384, -5.896], [-3.93, 4.171, -3.931], [-5.896, 2.732, -3.931], [0.0, 4.171, -3.931], [-1.965, 2.732, -3.931], [-3.93, 0.049, -1.965], [-5.896, 1.39, -1.965], [0.0, 0.049, -1.965], [-1.965, 1.39, -1.965], [-3.93, 4.171, 0.0], [-5.896, 2.732, 0.0], [0.0, 4.171, 0.0], [-1.965, 2.732, 0.0], [-3.93, 0.049, 1.965], [-5.896, 1.39, 1.965], [0.0, 0.049, 1.965], [-1.965, 1.39, 1.965], [-3.93, 4.171, 3.931], [-5.896, 2.732, 3.931], [0.0, 4.171, 3.931], [-1.965, 2.732, 3.931], [-3.954, 0.026, 5.906], [-5.899, 1.389, 5.906], [0.015, 0.039, 5.916], [-1.973, 1.363, 5.857], [-3.961, 4.147, 7.887], [-7.845, 4.22, 7.95], [-1.917, 2.797, 7.718], [-5.958, 2.676, 7.895], [-3.939, 0.248, 9.703], [-1.934, 1.451, 9.628], [-0.221, 5.462, 10.164], [-6.015, 1.37, 9.983], [-6.224, 3.655, 11.24], [-1.497, 2.731, 11.511], [-3.61, 4.448, 11.667], [-0.979, 4.753, 13.474], [-6.3, 0.884, 13.632], [-0.911, 1.915, 13.722], [-3.546, 2.907, 13.791], [-3.453, 0.222, 13.858], [-6.371, 3.613, 13.894], [-4.94, 1.847, 15.798], [-7.525, 5.539, 15.817], [-2.32, 3.815, 15.838], [-2.224, 0.995, 16.073], [-7.621, 2.748, 16.091], [-4.926, 4.668, 16.102], [-3.617, 5.592, 18.224], [-1.006, 1.864, 18.256], [-6.244, 3.711, 18.212], [-3.624, 2.796, 18.196], [-1.003, 4.649, 18.212], [-6.243, 0.941, 18.198], [-2.308, 3.726, 20.47], [-7.563, 5.57, 20.474], [-4.933, 1.867, 20.424], [-2.312, 0.927, 20.474], [-7.56, 2.807, 20.473], [-4.934, 4.65, 20.431]]}, "structure_relaxed_in_r2scan": {"lattice_angstrom": [[0.0, 5.561, 0.0], [-7.861, 0.0, 0.0], [0.83, -2.188, 37.972]], "species": ["Sc", "Sc", "Sc", "Ru", "Ru", "Ru", "Ga", "As", "Sc", "As", "Sc", "Sc", "P", "Sc", "Ga", "Ga", "P", "Ga", "Ga", "Ga", "As", "As", "Ga", "P", "Ga", "P", "As", "Ga", "As", "Ga", "Ga", "P", "Ga", "P", "As", "Ga", "As", "Ga", "Ga", "P", "Ga", "P", "As", "Ga", "As", "Ga", "Ga", "P", "Ga", "P", "As", "As", "Ga", "Ga", "Ga", "P", "Ga", "P", "Sc", "Ga", "As", "Sc", "Sc", "Ru", "Sc", "Ga", "As", "Ru", "Ru", "Ru", "Sc", "Sc", "Sc", "Ru", "Ru", "Ru", "Sc", "Sc", "Sc", "Ru", "Ru", "Ru", "Sc", "Sc", "Sc"], "cartesian_positions_angstrom": [[-4.43, 4.983, -15.405], [-7.06, 3.113, -15.405], [-1.871, 1.273, -15.256], [-4.486, 2.224, -15.054], [-7.042, 0.324, -15.065], [-1.84, 4.037, -15.039], [-5.658, 4.006, -13.256], [-0.429, 2.37, -13.125], [-5.674, 1.266, -12.889], [-3.213, 5.578, -13.016], [-0.577, 5.127, -12.916], [-2.974, 2.787, -12.387], [-5.22, 3.251, -11.048], [-7.815, 2.909, -10.398], [-0.262, 5.6, -10.127], [-5.812, 1.192, -9.867], [-2.137, 1.505, -9.918], [-3.928, 5.294, -10.03], [-5.881, 2.699, -7.858], [-2.004, 2.68, -7.849], [-0.022, 4.218, -7.941], [-3.914, 4.157, -7.838], [-3.928, 0.051, -5.905], [-5.899, 1.391, -5.881], [0.007, 0.056, -5.893], [-1.954, 1.376, -5.881], [-3.93, 4.171, -3.931], [-5.896, 2.732, -3.931], [0.0, 4.171, -3.931], [-1.965, 2.732, -3.931], [-3.93, 0.049, -1.965], [-5.896, 1.39, -1.965], [0.0, 0.049, -1.965], [-1.965, 1.39, -1.965], [-3.93, 4.171, 0.0], [-5.896, 2.732, 0.0], [0.0, 4.171, 0.0], [-1.965, 2.732, 0.0], [-3.93, 0.049, 1.965], [-5.896, 1.39, 1.965], [0.0, 0.049, 1.965], [-1.965, 1.39, 1.965], [-3.93, 4.171, 3.931], [-5.896, 2.732, 3.931], [0.0, 4.171, 3.931], [-1.965, 2.732, 3.931], [-3.95, 0.037, 5.905], [-5.896, 1.396, 5.887], [0.015, 0.048, 5.916], [-1.97, 1.375, 5.856], [-3.961, 4.164, 7.882], [-7.843, 4.24, 7.941], [-1.912, 2.81, 7.726], [-5.962, 2.691, 7.877], [-3.933, 0.266, 9.699], [-1.932, 1.469, 9.638], [-0.197, 5.496, 10.197], [-6.004, 1.39, 9.935], [-6.245, 3.63, 11.24], [-1.516, 2.77, 11.506], [-3.64, 4.479, 11.682], [-0.976, 4.761, 13.48], [-6.284, 0.844, 13.617], [-0.893, 1.93, 13.711], [-3.537, 2.871, 13.768], [-3.456, 0.178, 13.889], [-6.366, 3.563, 13.87], [-4.94, 1.838, 15.83], [-7.539, 5.532, 15.851], [-2.312, 3.796, 15.856], [-2.225, 0.993, 16.079], [-7.611, 2.746, 16.093], [-4.935, 4.642, 16.097], [-3.63, 5.579, 18.221], [-1.004, 1.861, 18.264], [-6.245, 3.701, 18.226], [-3.62, 2.788, 18.221], [-1.002, 4.635, 18.249], [-6.259, 0.927, 18.235], [-2.306, 3.721, 20.509], [-7.569, 5.557, 20.517], [-4.937, 1.868, 20.472], [-2.307, 0.921, 20.494], [-7.566, 2.795, 20.51], [-4.933, 4.64, 20.453]]}}, {"contact_face": "(111)", "contact_strains_percent": [0.5, -1.5], "area_angstrom2": 87.4, "formula": "As28Ga59P32Ru30Sc36", "electron_barrier_eV": 0.92, "hole_barrier_eV": 0.88, "interface_energy_J_per_m2": -0.35, "rough_electron_barriers_at_the_semiconductors_upper_and_lower_faces_from_the_field_in_its_middle_eV": [1.0, 0.85], "k_mesh": [4, 2, 1], "largest_force_eV_per_angstrom": 0.118, "relaxation_settled": true, "thickest_mixed_layer_angstrom": 2.7, "contact_atoms": 66, "contact_atoms_over_3.6_angstrom_from_the_semiconductors": 30, "structure_from_the_learned_potential": {"lattice_angstrom": [[-7.861, 0.0, 0.0], [-3.93, -11.122, 0.0], [-1.136, 3.705, 41.166]], "species": ["Ru", "Ru", "Ru", "Ru", "Ru", "Sc", "Sc", "Sc", "Sc", "Sc", "Ru", "Ru", "Ru", "Ru", "Ru", "P", "Sc", "Sc", "Sc", "Sc", "Ga", "Sc", "P", "Sc", "P", "Ga", "P", "Ga", "As", "Ga", "Ga", "Ga", "As", "As", "Ga", "As", "Ga", "P", "P", "P", "P", "Ga", "Ga", "Ga", "Ga", "Ga", "Ga", "Ga", "As", "As", "As", "As", "Ga", "P", "Ga", "P", "Ga", "P", "Ga", "P", "As", "Ga", "As", "Ga", "As", "Ga", "As", "Ga", "Ga", "P", "Ga", "P", "Ga", "P", "Ga", "P", "As", "Ga", "As", "Ga", "As", "Ga", "As", "Ga", "Ga", "P", "Ga", "P", "Ga", "P", "Ga", "P", "As", "Ga", "As", "Ga", "As", "Ga", "As", "Ga", "Ga", "P", "Ga", "P", "Ga", "P", "Ga", "P", "As", "As", "As", "As", "Ga", "Ga", "Ga", "Ga", "Ga", "Ga", "Ga", "Ga", "P", "P", "P", "P", "As", "As", "Ga", "Ga", "As", "As", "Ga", "Ga", "Ga", "Ga", "Ru", "Sc", "Ga", "P", "Ga", "P", "Sc", "Sc", "Sc", "Sc", "P", "Ru", "Ru", "Ru", "Ru", "P", "Sc", "Sc", "Sc", "Sc", "Sc", "Ru", "Ru", "Ru", "Ru", "Ru", "Sc", "Sc", "Sc", "Sc", "Sc", "Ru", "Ru", "Ru", "Ru", "Ru", "Sc", "Sc", "Sc", "Sc", "Sc", "Ru", "Ru", "Ru", "Ru", "Ru", "Sc", "Sc", "Sc", "Sc", "Sc"], "cartesian_positions_angstrom": [[-3.334, -0.555, -17.992], [-7.217, -7.222, -17.813], [-3.32, -5.024, -17.788], [-11.183, -9.441, -17.794], [-7.318, -2.778, -17.762], [-4.624, -7.225, -17.182], [-4.682, -2.82, -17.12], [-8.551, -9.412, -17.054], [-0.684, -0.513, -16.985], [-8.6, -5.072, -16.896], [-5.947, -4.944, -16.022], [-6.02, -9.596, -16.015], [-2.152, -2.616, -15.905], [-9.746, -7.309, -15.838], [-5.767, -0.513, -15.783], [-3.373, -0.577, -15.783], [-7.326, -2.762, -15.074], [-3.536, -9.18, -15.052], [-6.847, -7.16, -15.016], [-3.572, -5.372, -14.957], [-8.741, -9.26, -14.212], [-4.281, -2.457, -14.118], [-1.798, -3.719, -13.825], [-1.665, -0.721, -13.76], [-5.804, -4.54, -13.708], [-9.119, -6.098, -13.749], [-6.365, -9.459, -13.694], [-6.272, -0.231, -13.433], [-3.774, -6.885, -12.141], [-9.894, -8.636, -11.818], [-5.94, -3.037, -11.787], [-5.814, -8.186, -11.81], [-3.957, -1.247, -11.83], [-7.979, -6.978, -11.759], [-2.005, -2.824, -11.646], [-7.778, -1.339, -11.701], [-3.897, -5.642, -9.987], [-5.873, -9.66, -9.878], [-5.862, -4.271, -9.813], [-1.989, -4.197, -9.781], [-9.827, -9.738, -9.744], [-7.885, -5.514, -9.83], [-3.916, 0.114, -9.793], [-7.853, 0.096, -9.726], [-5.877, -2.844, -7.878], [-5.882, -8.381, -7.862], [-1.98, -2.836, -7.822], [-9.819, -8.371, -7.816], [-3.918, -6.951, -7.913], [-3.921, -1.384, -7.873], [-7.853, -6.948, -7.862], [-7.867, -1.423, -7.844], [-7.851, -5.514, -5.892], [-9.827, -9.739, -5.885], [-3.933, -5.527, -5.913], [-5.893, -9.734, -5.909], [-7.86, -11.074, -5.887], [-5.888, -4.17, -5.906], [-3.93, -11.08, -5.883], [-1.968, -4.187, -5.887], [-7.861, -6.951, -3.931], [-9.826, -8.391, -3.931], [-3.93, -6.951, -3.931], [-5.896, -8.391, -3.931], [-3.93, -1.39, -3.931], [-5.896, -2.83, -3.931], [-7.861, -1.39, -3.931], [-1.965, -2.83, -3.931], [-7.861, -5.512, -1.965], [-9.826, -9.732, -1.965], [-3.93, -5.512, -1.965], [-5.896, -9.732, -1.965], [-7.861, -11.073, -1.965], [-5.896, -4.171, -1.965], [-3.93, -11.073, -1.965], [-1.965, -4.171, -1.965], [-7.861, -6.951, 0.0], [-9.826, -8.391, 0.0], [-3.93, -6.951, 0.0], [-5.896, -8.391, 0.0], [-3.93, -1.39, 0.0], [-5.896, -2.83, 0.0], [-7.861, -1.39, 0.0], [-1.965, -2.83, 0.0], [-7.861, -5.512, 1.965], [-9.826, -9.732, 1.965], [-3.93, -5.512, 1.965], [-5.896, -9.732, 1.965], [-7.861, -11.073, 1.965], [-5.896, -4.171, 1.965], [-3.93, -11.073, 1.965], [-1.965, -4.171, 1.965], [-7.861, -6.951, 3.931], [-9.826, -8.391, 3.931], [-3.93, -6.951, 3.931], [-5.896, -8.391, 3.931], [-3.93, -1.39, 3.931], [-5.896, -2.83, 3.931], [-7.861, -1.39, 3.931], [-1.965, -2.83, 3.931], [-7.855, -5.523, 5.901], [-9.824, -9.741, 5.898], [-3.944, -5.504, 5.879], [-5.904, -9.749, 5.906], [-7.865, -11.098, 5.914], [-5.898, -4.156, 5.918], [-3.93, -11.07, 5.874], [-1.97, -4.183, 5.879], [-3.956, -6.964, 7.818], [-7.871, -1.4, 7.824], [-7.855, -6.997, 7.855], [-3.92, -1.382, 7.936], [-1.959, -2.841, 7.827], [-9.866, -8.384, 7.846], [-5.902, -2.81, 7.894], [-5.877, -8.419, 7.878], [-3.986, -5.562, 9.77], [-3.893, 0.232, 9.777], [-7.882, -0.011, 9.802], [-7.853, -5.597, 9.839], [-1.994, -4.278, 9.713], [-9.913, -9.704, 9.818], [-5.909, -4.199, 9.843], [-5.814, -9.669, 9.919], [-7.809, -1.744, 11.6], [-7.853, -7.224, 11.73], [-10.029, -8.299, 11.76], [-2.026, -3.148, 11.731], [-3.979, -6.694, 11.907], [-4.368, -0.559, 11.983], [-5.479, -3.324, 12.009], [-5.795, -8.638, 12.189], [-1.591, -1.024, 13.304], [-8.371, -5.614, 13.408], [-3.741, -2.385, 13.522], [-6.36, -0.703, 13.618], [-2.833, -4.703, 13.526], [-6.311, -4.616, 13.865], [-7.474, -10.582, 14.018], [-10.576, -8.789, 14.112], [-4.56, -6.41, 14.635], [-8.204, -8.016, 14.861], [-4.823, -9.946, 14.925], [-8.504, -3.33, 14.854], [-4.56, -1.343, 15.503], [-9.762, -5.897, 15.594], [-5.804, -3.287, 15.656], [-9.619, -10.303, 15.721], [-2.079, -1.2, 15.719], [-5.851, -7.935, 16.299], [-3.261, -3.66, 16.544], [-7.174, -5.622, 16.672], [-7.185, -1.209, 16.767], [-3.072, -8.013, 16.825], [-7.174, -10.239, 16.949], [-4.567, -5.859, 17.461], [-8.338, -7.948, 17.555], [-8.487, -3.496, 17.489], [-4.548, -10.13, 17.611], [-4.511, -1.325, 17.717], [-9.765, -10.213, 18.674], [-5.788, -7.938, 18.852], [-9.76, -5.722, 18.53], [-5.809, -3.538, 18.555], [-1.894, -1.349, 18.607], [-3.17, -7.961, 19.514], [-7.13, -5.715, 19.446], [-3.201, -3.547, 19.437], [-7.126, -1.306, 19.49], [-7.125, -10.22, 19.579], [-4.487, -1.328, 20.533], [-4.5, -10.224, 20.498], [-8.448, -7.954, 20.392], [-4.453, -5.699, 20.454], [-8.435, -3.532, 20.414], [-9.735, -10.189, 21.404], [-5.805, -7.962, 21.464], [-9.719, -5.743, 21.372], [-5.787, -3.521, 21.346], [-1.864, -1.323, 21.444], [-3.118, -3.521, 22.313], [-7.147, -1.313, 22.272], [-7.084, -10.229, 22.33], [-3.191, -7.952, 22.303], [-7.094, -5.728, 22.229]]}, "structure_relaxed_in_r2scan": {"lattice_angstrom": [[-7.861, 0.0, 0.0], [-3.93, -11.122, 0.0], [-1.156, 3.731, 41.169]], "species": ["Ru", "Ru", "Ru", "Ru", "Ru", "Sc", "Sc", "Sc", "Sc", "Sc", "Ru", "Ru", "Ru", "Ru", "Ru", "P", "Sc", "Sc", "Sc", "Sc", "Ga", "Sc", "P", "Sc", "P", "Ga", "P", "Ga", "As", "Ga", "Ga", "Ga", "As", "As", "Ga", "As", "Ga", "P", "P", "P", "P", "Ga", "Ga", "Ga", "Ga", "Ga", "Ga", "Ga", "As", "As", "As", "As", "Ga", "P", "Ga", "P", "Ga", "P", "Ga", "P", "As", "Ga", "As", "Ga", "As", "Ga", "As", "Ga", "Ga", "P", "Ga", "P", "Ga", "P", "Ga", "P", "As", "Ga", "As", "Ga", "As", "Ga", "As", "Ga", "Ga", "P", "Ga", "P", "Ga", "P", "Ga", "P", "As", "Ga", "As", "Ga", "As", "Ga", "As", "Ga", "Ga", "P", "Ga", "P", "Ga", "P", "Ga", "P", "As", "As", "As", "As", "Ga", "Ga", "Ga", "Ga", "Ga", "Ga", "Ga", "Ga", "P", "P", "P", "P", "As", "As", "Ga", "Ga", "As", "As", "Ga", "Ga", "Ga", "Ga", "Ru", "Sc", "Ga", "P", "Ga", "P", "Sc", "Sc", "Sc", "Sc", "P", "Ru", "Ru", "Ru", "Ru", "P", "Sc", "Sc", "Sc", "Sc", "Sc", "Ru", "Ru", "Ru", "Ru", "Ru", "Sc", "Sc", "Sc", "Sc", "Sc", "Ru", "Ru", "Ru", "Ru", "Ru", "Sc", "Sc", "Sc", "Sc", "Sc", "Ru", "Ru", "Ru", "Ru", "Ru", "Sc", "Sc", "Sc", "Sc", "Sc"], "cartesian_positions_angstrom": [[-3.324, -0.581, -18.021], [-7.193, -7.24, -17.864], [-3.314, -5.053, -17.803], [-11.164, -9.457, -17.809], [-7.295, -2.81, -17.794], [-4.573, -7.228, -17.186], [-4.673, -2.861, -17.077], [-8.542, -9.452, -17.064], [-0.694, -0.544, -17.004], [-8.595, -5.067, -16.938], [-5.954, -4.977, -15.952], [-6.034, -9.655, -16.037], [-2.148, -2.588, -15.917], [-9.727, -7.314, -15.84], [-5.793, -0.507, -15.791], [-3.413, -0.603, -15.812], [-7.335, -2.777, -15.087], [-3.586, -9.212, -15.065], [-6.822, -7.287, -15.147], [-3.568, -5.5, -14.802], [-8.774, -9.26, -14.214], [-4.269, -2.474, -14.066], [-1.826, -3.683, -13.843], [-1.617, -0.724, -13.798], [-5.776, -4.514, -13.659], [-8.78, -5.859, -13.918], [-6.364, -9.481, -13.67], [-6.385, -0.216, -13.474], [-3.821, -6.879, -12.12], [-9.899, -8.569, -11.86], [-5.934, -3.038, -11.754], [-5.865, -8.16, -11.786], [-3.978, -1.245, -11.822], [-7.99, -6.918, -11.798], [-2.017, -2.805, -11.645], [-7.778, -1.366, -11.68], [-3.897, -5.638, -9.984], [-5.884, -9.653, -9.864], [-5.864, -4.267, -9.783], [-1.993, -4.188, -9.775], [-9.826, -9.713, -9.78], [-7.887, -5.506, -9.838], [-3.918, 0.127, -9.787], [-7.857, 0.114, -9.741], [-5.882, -2.838, -7.871], [-5.892, -8.38, -7.86], [-1.985, -2.825, -7.828], [-9.825, -8.372, -7.83], [-3.924, -6.948, -7.903], [-3.93, -1.375, -7.869], [-7.862, -6.944, -7.863], [-7.867, -1.407, -7.848], [-7.854, -5.512, -5.899], [-9.827, -9.734, -5.886], [-3.933, -5.523, -5.916], [-5.893, -9.731, -5.897], [-7.861, -11.07, -5.892], [-5.89, -4.167, -5.895], [-3.929, -11.078, -5.889], [-1.968, -4.18, -5.885], [-7.861, -6.951, -3.931], [-9.826, -8.391, -3.931], [-3.93, -6.951, -3.931], [-5.896, -8.391, -3.931], [-3.93, -1.39, -3.931], [-5.896, -2.83, -3.931], [-7.861, -1.39, -3.931], [-1.965, -2.83, -3.931], [-7.861, -5.512, -1.965], [-9.826, -9.732, -1.965], [-3.93, -5.512, -1.965], [-5.896, -9.732, -1.965], [-7.861, -11.073, -1.965], [-5.896, -4.171, -1.965], [-3.93, -11.073, -1.965], [-1.965, -4.171, -1.965], [-7.861, -6.951, 0.0], [-9.826, -8.391, 0.0], [-3.93, -6.951, 0.0], [-5.896, -8.391, 0.0], [-3.93, -1.39, 0.0], [-5.896, -2.83, 0.0], [-7.861, -1.39, 0.0], [-1.965, -2.83, 0.0], [-7.861, -5.512, 1.965], [-9.826, -9.732, 1.965], [-3.93, -5.512, 1.965], [-5.896, -9.732, 1.965], [-7.861, -11.073, 1.965], [-5.896, -4.171, 1.965], [-3.93, -11.073, 1.965], [-1.965, -4.171, 1.965], [-7.861, -6.951, 3.931], [-9.826, -8.391, 3.931], [-3.93, -6.951, 3.931], [-5.896, -8.391, 3.931], [-3.93, -1.39, 3.931], [-5.896, -2.83, 3.931], [-7.861, -1.39, 3.931], [-1.965, -2.83, 3.931], [-7.854, -5.52, 5.909], [-9.825, -9.741, 5.886], [-3.943, -5.499, 5.883], [-5.901, -9.745, 5.898], [-7.863, -11.093, 5.919], [-5.897, -4.153, 5.913], [-3.932, -11.068, 5.88], [-1.969, -4.178, 5.878], [-3.949, -6.965, 7.81], [-7.87, -1.4, 7.822], [-7.853, -6.995, 7.856], [-3.923, -1.376, 7.932], [-1.963, -2.835, 7.835], [-9.858, -8.385, 7.84], [-5.902, -2.814, 7.903], [-5.874, -8.42, 7.883], [-3.976, -5.547, 9.758], [-3.884, 0.236, 9.785], [-7.88, -0.004, 9.794], [-7.86, -5.591, 9.847], [-1.992, -4.266, 9.715], [-9.904, -9.71, 9.802], [-5.904, -4.202, 9.847], [-5.808, -9.663, 9.921], [-7.801, -1.742, 11.591], [-7.84, -7.229, 11.737], [-10.015, -8.32, 11.756], [-2.003, -3.195, 11.777], [-3.946, -6.683, 11.881], [-4.385, -0.548, 11.995], [-5.534, -3.289, 12.037], [-5.738, -8.644, 12.225], [-1.595, -1.049, 13.293], [-8.42, -5.532, 13.317], [-3.756, -2.362, 13.529], [-6.376, -0.723, 13.643], [-2.868, -4.677, 13.582], [-6.314, -4.661, 13.898], [-7.486, -10.569, 14.037], [-10.564, -8.869, 14.109], [-4.568, -6.494, 14.547], [-8.204, -7.94, 14.787], [-4.831, -9.958, 14.919], [-8.496, -3.344, 14.88], [-4.548, -1.331, 15.504], [-9.744, -5.86, 15.599], [-5.816, -3.261, 15.668], [-9.598, -10.32, 15.74], [-2.055, -1.182, 15.717], [-5.865, -7.935, 16.271], [-3.281, -3.651, 16.541], [-7.146, -5.592, 16.679], [-7.179, -1.213, 16.76], [-3.064, -8.012, 16.805], [-7.177, -10.221, 16.933], [-4.55, -5.867, 17.493], [-8.327, -7.915, 17.562], [-8.489, -3.486, 17.536], [-4.545, -10.138, 17.644], [-4.508, -1.317, 17.725], [-9.767, -10.212, 18.686], [-5.783, -7.953, 18.841], [-9.756, -5.718, 18.532], [-5.817, -3.523, 18.576], [-1.907, -1.343, 18.617], [-3.171, -7.964, 19.515], [-7.124, -5.718, 19.45], [-3.204, -3.547, 19.445], [-7.136, -1.295, 19.501], [-7.134, -10.21, 19.573], [-4.501, -1.326, 20.524], [-4.502, -10.221, 20.508], [-8.452, -7.95, 20.396], [-4.453, -5.716, 20.447], [-8.439, -3.525, 20.414], [-9.737, -10.187, 21.424], [-5.812, -7.958, 21.456], [-9.717, -5.745, 21.382], [-5.793, -3.522, 21.344], [-1.872, -1.32, 21.443], [-3.129, -3.52, 22.308], [-7.133, -1.298, 22.294], [-7.108, -10.23, 22.317], [-3.198, -7.958, 22.311], [-7.094, -5.725, 22.22]]}}], "notes_on_the_results": {"notes": ["in all of its cells the two crystals have mixed, so the interface isn't abrupt: the barrier there is that of the mixed layer found, and not of the contact's own crystal and face, and the interface energy includes the heat of that reaction, as far as this thin cell and short search let it go", "the search could add or remove atoms at the chemical potentials given, as if from a reservoir, and the interface energy includes what that gained; had the two crystals been their only source, with pure elements left over or the alloy's proportions shifted, the same cells would give 0.03 J/m², or less if those elements reacted in turn"]}, "run_times": ["structure search with the learned potential PET-MAD, 5 runs (85 to 194 atoms): 447 to 945 s each on 16 vCPUs (AMD EPYC).", "r²SCAN relaxation in our DFT code, 2 runs (85 to 185 atoms): 99 to 287 s each on 16 vCPUs (AMD EPYC, Intel Xeon).", "r²SCAN single point in our DFT code (85 atoms): 341 s on 16 vCPUs (AMD EPYC).", "r²SCAN single point in our DFT code (185 atoms): 107 s on 60 vCPUs (AMD EPYC)."]}